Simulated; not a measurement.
{"formula": "MgS", "space_group": "Fm-3m", "property": "point defect", "of": {"defect": "O on S's site"}, "method": {"name": "DD-RSH-CAM supercell at one k-point, with the atoms held where r²SCAN left them after a search in PBEsol, and corrected for its size", "program": "VASP 6.6.1, with our DFT code for the band gap and the permittivities, and pydefect 0.10.1 for the correction", "known_error": "This sort of defect wasn't checked systematically, but donors' levels deeper than 0.1 eV were 0.4 eV from measured ones on average, and anion vacancies' 0.2 eV."}, "notes": ["The remaining notes are on the crystal's structure and ground state.", "The gap in r²SCAN is typically 20 to 30% too narrow, by our tests."], "caution": "Some of these results are doubtful; see the notes after them.", "structure": {"cell": {"a": 5.204}, "sites": [["Mg", "4a", 0, 0, 0], ["S", "4b", 0.5, 0.5, 0.5]], "relaxed_in": "r²SCAN", "starting_structure": "a measured one from the Crystallography Open Database"}, "values": {"host_band_gap_eV": 4.45, "stable_charges": [2, 0, -2], "further_charges_may_be_stable": true, "transition_levels": [{"charges": "+2/0", "above_valence_band_eV": 0.64, "below_conduction_band_eV": 3.82}, {"charges": "0/-2", "above_valence_band_eV": 4.4, "below_conduction_band_eV": 0.05}]}, "ground_state": {"method": "r²SCAN", "program": "our DFT code", "energy_above_hull_meV_per_atom": 0, "magnetic_order": "none"}, "notes_on_the_results": {"notes": ["Charges from +2 to −2 were calculated, in a supercell of 54 atoms whose images lie 11.0 Å apart. There, at one mean-value k-point, away from Γ, VASP relaxed 16 defect structures with PBEsol, and then, with r²SCAN, the best at each charge that the defect held. A relaxation stops, often at its first step in the second functional, once it is predicted to gain under 4 meV more in the first or 8 meV in the second, and that gain is counted. One that runs out of steps may have up to 50 meV left. The size correction (after Kumagai and Oba) uses a static permittivity of 14.5.", "VASP then ran DD-RSH-CAM on five of the defect's structures and on the perfect cell, with the atoms held. Those are the states that were stable in r²SCAN or might become so, and the hybrid hasn't tested any other charge. The valence-band top is the perfect cell's highest level, moved by r²SCAN's step from its k-point to the true top, and the gap of 4.5 eV is DD-RSH-CAM's by our DFT code. DD-RSH-CAM's share of exact exchange falls from 100% at short range to 20% at long range, which is the inverse of the crystal's electronic permittivity, and is half way between at 0.4 Å.", "As the Fermi level rises through the gap, the defect's charge goes from +2 to 0, then −2. (+2/0) lies 0.64 eV above the valence-band top and 3.82 eV below the conduction-band bottom. It takes more than one electron at once (negative U), and there the charge +1 lies 0.51 eV higher. (0/−2) lies 4.40 eV above the valence-band top and 0.05 eV below the conduction-band bottom. It takes more than one electron at once, but there the charge −1 lies 0.02 eV higher, so near that a negative U isn't shown.", "Counting from the valence-band top, the study from r²SCAN's energies, in HSE06's gap of 3.8 eV, has (+1/0) at 0.07 eV. That puts (+1/0) 3.73 eV below HSE06's conduction-band bottom. That study's energy at a charge of +1 isn't plain r²SCAN's, whose self-interaction tends to spread a carrier. The trapped hole's energy is taken from its orbital, as calculated in the same structure without that carrier.", "At a charge of 0, it has 4 Mg at 2.12 to 2.15 Å, where S had 6 Mg at 2.60 Å, and lies 0.4 Å off the site. At a charge of −2, it has 4 Mg at 1.96 Å, where S had 6 Mg at 2.60 Å, and lies 1.0 Å off the site, and 2 Mg atoms have moved 0.9 Å towards the defect's site. At a charge of +2, it has 1 S at 1.71 Å and 2 Mg at 2.00 Å, where S had 6 Mg at 2.60 Å, and lies 2.0 Å off the site.", "At a charge of +2, DD-RSH-CAM leaves a force of 1.1 eV/Å, net of any in the perfect cell, on an atom, so that state might gain up to some tenths of an eV by relaxing.", "That near the conduction-band bottom, and at so high a charge, (0/−2) may not lie in the gap at all, given the error of the correction for the cell's size.", "At a charge of +2 it has moved so far that it is really an interstitial beside a vacancy. An electron that might trap itself beside it wasn't sought. Only the nearest neighbours are listed, so longer bonds may be left out.", "The remaining notes are on the crystal's structure and ground state.", "Learned potentials relaxed some other structures of this formula and put them higher, and DFT didn't calculate them, so one may still be lower."]}, "run_times": {"this_property": ["Our DFT code, r²SCAN DFPT permittivity and Born charges with their ground state (2 atoms, 6×6×6 k-mesh, 6×6×6 k-mesh for the density and further k-points of its own for the field's response): 4 s on 4 vCPUs (Intel Xeon).", "Our DFT code, RPA@r²SCAN dielectric matrix at one q-point with its ground state (2 atoms, 16 k-points, 316 empty bands, 150 eV screening cutoff): 4 s on 4 vCPUs (Intel Xeon).", "Our DFT code, DD-RSH-CAM single point (2 atoms, 5×5×5 k-mesh): 1 s on 16 vCPUs (Intel Xeon 6975P-C).", "Our DFT code, DD-RSH-CAM's screened stand-in single point with band energies (2 atoms, 5×5×5 k-mesh, bands at 3 k-points): 4 s on 16 vCPUs (AMD EPYC 7R43).", "Our DFT code, r²SCAN single point (2 atoms, 6×6×6 k-mesh): 3 s on 4 vCPUs (Intel Xeon).", "Our DFT code, HSE06 single point with band energies (2 atoms, 5×5×5 k-mesh, bands at 3 k-points): 2 s on 16 vCPUs (AMD EPYC 9R45).", "Our DFT code, r²SCAN single point with band energies (2 atoms, 8×8×8 k-mesh, bands at 4 k-points): 6 s on 4 vCPUs (Intel Xeon).", "Our DFT code, r²SCAN DFPT Γ-point phonons, permittivity and Born charges with their ground state (2 atoms, 6×6×6 k-mesh, 6×6×6 k-mesh for the density and further k-points of its own for the field's response): 13 s on 4 vCPUs (Intel Xeon).", "pydefect, finite-size charge corrections, 26 runs: 1 to 3 s each on 4 vCPUs, summing to 51 s.", "Its runs, timed or not, include those on the perfect crystal, and the semilocal search for the defect's structures."]}}